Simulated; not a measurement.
{"formula": "CuV2S4", "space_group": "Fd-3m", "property": "sound speeds, the Debye temperature, and rough estimates of the thermal conductivity", "method": {"name": "Christoffel's equation for sound, starting from the crystal as relaxed in OFR2", "program": "VASP 6.6.1", "run_in": "OFR2", "by_quantity": ["Debye temperature, longitudinal speed of sound, transverse speed of sound: OFR2, from the elastic constants"], "in_general": "The elastic constants, from strained cells in the ground state's own method, give the speeds and the Debye temperature. Cahill's model gives the conductivity of a glass, and Slack's formula a rough one for the crystal, with no scattering calculated and the anharmonicity guessed from Poisson's ratio. In our test on 51 measured crystals, with r²SCAN's elastic constants, Slack's was typically off by a factor of 2.6, either way. The ground state's own program gives the stresses. Our own scripts fit the elastic constants to them, and apply the published formulas.", "caveats": ["The ground state's runs didn't search the filling of the open d or f shell, so a state of lower energy, perhaps with a gap, may have been missed."]}, "structure": {"origin_choice": 2, "cell": {"a": 9.765}, "sites": [["Cu", "8a", 0.125, 0.125, 0.125], ["V", "16d", 0.5, 0.5, 0.5], ["S", "32e", 0.2554, 0.2554, 0.2554]], "relaxed_in": "OFR2", "starting_structure": "a calculated one from the Materials Project"}, "values": {"longitudinal_sound_speed_of_a_polycrystal_in_km/s": 6.02, "shear_sound_speed_of_a_polycrystal_in_km/s": 2.93, "Debye_mean_of_the_sound_speeds_in_km/s": 3.3, "highest_sound_speed_in_any_direction_in_km/s": 6.05, "lowest_sound_speed_in_any_direction_in_km/s": 2.87, "acoustic_impedance_of_a_polycrystal_in_MRayl": 25.2, "Debye_temperature_from_the_elastic_constants_in_K": 385, "least_lattice_thermal_conductivity_at_300_K_by_Cahill's_model_in_W/(m_K)": 0.89, "lattice_thermal_conductivity_at_300_K_by_Slack's_formula_in_W/(m_K)": null}, "notes_on_the_results": {"notes": ["Sound, from the elastic constants by VASP's OFR2: in a polycrystal 6.02 km/s lengthwise and 2.93 in shear, from a bulk modulus of 104 GPa, a shear modulus of 36.1 GPa and a density of 4.19 g/cm³. Its acoustic impedance is 25.2 MRayl.", "The three waves' speeds in km/s are 5.98, 2.98 and 2.98 along a. Over all directions they range from 2.87 to 6.05.", "Debye temperature: 385 K, from a mean speed of 3.30 km/s, which is over the single crystal's directions and weights the slowest waves most.", "Cahill's model gives 0.89 W/(m K) at 300 K for the conductivity that its lattice would have as a glass, which is roughly the least that it could have.", "In OFR2 it is a metal, whose electrons carry and scatter heat, so Slack's estimate is left out."]}, "run_times": {"this_calculation": ["The learned potential PET-OMat, finite-difference Hessian to precondition DFT's relaxation, 5 runs (14 atoms): 7 to 10 s each on 4 vCPUs (AMD EPYC), summing to 47 s.", "VASP, OFR2 relaxation in a fixed cell for the elastic constants, 5 runs (14 atoms, 9×9×9 k-mesh, spin-polarised): from 10 min (2 steps) to 2.5 h (3 steps) on 32 vCPUs (AMD EPYC), summing to 5.2 h.", "Together these used 165 vCPU-hours."]}}